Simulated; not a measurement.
{"formula": "AuGaS2", "space_group": "Pc", "property": "electric field gradients and quadrupole couplings", "method": {"name": "r²SCAN", "program": "dft", "known_error": "These runs use's own PAW data, which differ from the ground state's."}, "notes": ["The gradients are for atoms at rest. Vzz is the tensor's principal value of largest size. A coupling is the size of eQVzz/h, for the isotope's tabulated quadrupole moment Q (Stone, IAEA, INDC(NDS)-0833, 2021). A site's number counts its element's sites in the structure's order.", "Spin–orbit coupling is left out, which can move the gradients at and beside Au. In our tests it moved some heavy elements' by next to nothing, and Bi's in Bi₂Se₃ by over half.", "The remaining notes are on the crystal's structure and ground state.", "The gap in r²SCAN is typically 20 to 30% too narrow, by our tests."], "caution": "Some of these results are doubtful; see the notes after them.", "structure": {"cell": {"a": 3.755, "b": 8.679, "c": 6.535, "beta": 123.61}, "sites": [["Au", "2a", 0, 0.0057, 0], ["Ga", "2a", 0.446, 0.3845, 0.5588], ["S", "2a", 0.454, 0.1808, 0.772], ["S", "2a", 0.6904, 0.3959, 0.302]], "relaxed_in": "r²SCAN", "starting_structure": "a calculated one from the Alexandria database"}, "values": {"sites": {"Au": {"Vzz_1e21_V_per_m2": -45.2, "asymmetry": 0.2, "Vzz_axis": "towards a neighbouring S", "isotope": "197Au", "quadrupole_coupling_size_MHz": 598, "highest_NQR_line_MHz": 301}, "Ga": {"Vzz_1e21_V_per_m2": -6.32, "asymmetry": 0.58, "isotope": "69Ga", "quadrupole_coupling_size_MHz": 26.1, "highest_NQR_line_MHz": 13.8}, "S1": {"Vzz_1e21_V_per_m2": -9.86, "asymmetry": 0.97, "isotope": "33S", "quadrupole_coupling_size_MHz": 16.6, "highest_NQR_line_MHz": 9.48}, "S2": {"Vzz_1e21_V_per_m2": -11.0, "asymmetry": 0.27, "isotope": "33S", "quadrupole_coupling_size_MHz": 18.4, "highest_NQR_line_MHz": 9.33}}}, "ground_state": {"method": "r²SCAN", "program": "dft", "energy_above_hull_meV_per_atom": 80, "magnetic_order": "none"}, "notes_on_the_results": {"notes": ["By Löwdin's projections in the DFT code, Au's d orbitals hold 9.69 electrons, and dxy + dx²−y² − (dxz + dyz)/2 − dz² is +0.23, with z along the axis of Vzz. These counts move charge from anions to cations, so they compare only between sites with like neighbours, and to about 0.03 electron. A positive imbalance makes Vzz more positive, but uneven p orbitals, which aren't counted, often outweigh it.", "The gradient at Au is less sure than the known error says. Those of linear gold(I) were 11 to 38% too small, and those of square-planar gold(III) up to 1.9 mm/s off, most of all where the measured one is near zero.", "Where the asymmetry is near 1, Vzz's sign and axis say little.", "The remaining notes are on the crystal's structure and ground state.", "Another structure of this formula, one built by analogy with a form of AgGaS₂, in space group Cc, lies 46 meV per atom below the crystal."]}, "run_times": {"this_property": ["r²SCAN single point with electric field gradients (8 atoms, 210 k-points): 26 s on 4 vCPUs (Intel Xeon).", "r²SCAN single point (8 atoms, 210 k-points): 35 s on 4 vCPUs (Intel Xeon).", "Together these used 4.1 vCPU-minutes."]}}